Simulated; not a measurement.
{"material": "amorphous Sc₀.₇Mg₀.₃O₁.₃₅ on SiGe₃", "family": "amorphous insulators on silicon, germanium and other cubic channels", "design": {"channel": "SiGe3", "host": "Sc", "guest": "Mg", "share": 0.3, "nitrogen": 0}, "what": "one periodic stack of amorphous Sc₀.₇Mg₀.₃O₁.₃₅ and SiGe₃(001), with two interfaces", "formula": "Mg17Sc40Ge64O93Si24", "method": "A stack is periodic, with two abrupt interfaces on SiGe₃(001), and has no native oxide, interlayer, hydrogen or fixed charge. The insulator has just enough extra anions to take the electrons of the faces' cut bonds. The channel is an unstrained, ordered cell of eight atoms, and not a random alloy. The insulator was melted and quenched between the faces by the learned potential PET-MAD, with every mass set to 25 u, under restraints that keep the channel whole, its back bonds free of anions, the anions apart and the film unpolarised. Then r²SCAN relaxed it for up to about eight steps at one k-point, with the channel's inner planes held, and lined up the two sides by the potentials at their atoms. The insulator's edges are medians over 6 cells of the glass alone, which PET-MAD quenched and r²SCAN relaxed. They are from PBE0 with 1/ε∞ of exact exchange, in one snapshot of PET-MAD's zero-point and 300 K vibrations. The channel's edges are HSE06's at r²SCAN's lattice, with the valence edge raised as spin–orbit coupling raises r²SCAN's. The code is our DFT code, but for the channel's lattice and spin–orbit shift and the glass's ε∞, which are VASP's.", "check_against_measurements": {"summary": "This method failed its check, against internal photoemission from one group on 12 channels and photoemission from seven groups on silicon. Between channels, a change in the insulator's conduction edge over the channel's valence edge was 0.68 eV off (root mean square), where 0.5 was allowed and predicting no change gives 0.70. A change of insulator was 0.69 eV off for electrons, against 0.64, and 0.87 for holes, against 0.92. Without silica, both were about twice as far off as predicting no change. Against internal photoemission, the conduction edges of insulators other than silica lay 0.5 eV too low on silicon, on average, and 0.5 eV too high on germanium. Barriers for holes were 0.7 eV too high on average, and Al₂O₃'s and HfO₂'s on silicon 0.9 to 2.3 eV too high. Nine of the alloy channels weren't compared, SiGe among them. The channel's gap, which the barrier for electrons subtracts, is unchecked, as are the density, the permittivity and the bonds.", "properties": {}}, "caveats": ["The potential feels no long-range field, and it sets where the ions near the interface end up, and so the interface's dipole. Melting eight pairs again in r²SCAN moved their mean barriers by up to 0.7 eV, and the standard errors leave that out.", "A stack has a gap if r²SCAN gives it over 0.3 eV at its one k-point. The others are averaged in, and the mean is unsound if they are the majority.", "By our own rule, a cell is partly crystallised if its cations' strongest Bragg peak is over half a perfect crystal's. Glassy ones have 0.15 to 0.4 of it, and some lie between.", "The hybrid's gaps of these glasses can miss those of real films by about 2 eV either way. Silica's is 9.9 eV against a measured 8.9 (Afanas'ev and Stesmans, 2000)."], "this_stack": {"electron_barrier_ev": 2.201, "hole_barrier_ev": 2.825, "r2scan_gap_at_one_k_point_ev": 1.195}, "mean_of_all_stacks": {"electron_barrier_ev": 2.431, "hole_barrier_ev": 2.596, "percent_with_a_gap": 90.0}, "partly_crystallised": false, "strongest_bragg_peak_of_the_cations": 0.238, "mean_atom_of_the_channel_faces": {"bonds_to_insulator_anions": 2.0, "bonds_to_insulator_cations": 0.062, "bonds_along_the_face": 0.0, "share_with_under_four_bonds": 0.0}, "largest_force_left_ev_angstrom": 0.262, "quench_ps": 14.1, "structure_from_learned_potential": {"lattice_angstrom": [[11.229, 0.0, 0.0], [0.0, 11.229, 0.0], [0.0, 0.0, 31.403]], "sites_fractional": [["Ge", 0.9847, 0.9674, 0.4467], ["Ge", 0.2702, 0.2746, 0.4391], ["Ge", 0.9861, 0.4782, 0.4465], ["Ge", 0.2645, 0.7827, 0.4453], ["Ge", 0.5063, 0.9565, 0.4612], ["Ge", 0.7721, 0.2673, 0.439], ["Ge", 0.5047, 0.4664, 0.4523], ["Ge", 0.7659, 0.7623, 0.4352], ["Ge", 0.3903, 0.1137, 0.4084], ["Ge", 0.3825, 0.6203, 0.4097], ["Ge", 0.8806, 0.1161, 0.4017], ["Ge", 0.8825, 0.6183, 0.3988], ["Si", 0.1288, 0.3844, 0.3982], ["Si", 0.1286, 0.8802, 0.3978], ["Si", 0.6324, 0.3795, 0.3979], ["Si", 0.6227, 0.8794, 0.3996], ["Si", 0.2557, 0.0058, 0.3588], ["Si", 0.2548, 0.5081, 0.3589], ["Si", 0.7478, 0.0016, 0.3576], ["Si", 0.751, 0.5021, 0.3559], ["Ge", 0.0038, 0.2498, 0.358], ["Ge", 0.0057, 0.7509, 0.3565], ["Ge", 0.5022, 0.2474, 0.3592], ["Ge", 0.4981, 0.7476, 0.3594], ["Ge", 0.1264, 0.1236, 0.3129], ["Ge", 0.3736, 0.3764, 0.3129], ["Ge", 0.1264, 0.6236, 0.3129], ["Ge", 0.3736, 0.8764, 0.3129], ["Ge", 0.6264, 0.1236, 0.3129], ["Ge", 0.8736, 0.3764, 0.3129], ["Ge", 0.6264, 0.6236, 0.3129], ["Ge", 0.8736, 0.8764, 0.3129], ["Ge", 0.0014, 0.9986, 0.2672], ["Ge", 0.2486, 0.2514, 0.2672], ["Ge", 0.0014, 0.4986, 0.2672], ["Ge", 0.2486, 0.7514, 0.2672], ["Ge", 0.5014, 0.9986, 0.2672], ["Ge", 0.7486, 0.2514, 0.2672], ["Ge", 0.5014, 0.4986, 0.2672], ["Ge", 0.7486, 0.7514, 0.2672], ["Ge", 0.3736, 0.1236, 0.2225], ["Ge", 0.3736, 0.6236, 0.2225], ["Ge", 0.8736, 0.1236, 0.2225], ["Ge", 0.8736, 0.6236, 0.2225], ["Si", 0.1264, 0.3764, 0.2225], ["Si", 0.1264, 0.8764, 0.2225], ["Si", 0.6264, 0.3764, 0.2225], ["Si", 0.6264, 0.8764, 0.2225], ["Si", 0.2486, 0.9986, 0.1788], ["Si", 0.2486, 0.4986, 0.1788], ["Si", 0.7486, 0.9986, 0.1788], ["Si", 0.7486, 0.4986, 0.1788], ["Ge", 0.0014, 0.2514, 0.1788], ["Ge", 0.0014, 0.7514, 0.1788], ["Ge", 0.5014, 0.2514, 0.1788], ["Ge", 0.5014, 0.7514, 0.1788], ["Ge", 0.1264, 0.1236, 0.1341], ["Ge", 0.3736, 0.3764, 0.1341], ["Ge", 0.1264, 0.6236, 0.1341], ["Ge", 0.3736, 0.8764, 0.1341], ["Ge", 0.6264, 0.1236, 0.1341], ["Ge", 0.8736, 0.3764, 0.1341], ["Ge", 0.6264, 0.6236, 0.1341], ["Ge", 0.8736, 0.8764, 0.1341], ["Ge", 0.0046, 0.9979, 0.0849], ["Ge", 0.2527, 0.2495, 0.0846], ["Ge", 0.997, 0.5049, 0.0894], ["Ge", 0.2497, 0.7537, 0.0885], ["Ge", 0.5033, 0.0, 0.0826], ["Ge", 0.7548, 0.2485, 0.0886], ["Ge", 0.5065, 0.494, 0.0875], ["Ge", 0.7515, 0.7527, 0.0837], ["Ge", 0.3796, 0.1296, 0.0326], ["Ge", 0.3757, 0.6222, 0.0467], ["Ge", 0.8785, 0.1287, 0.0406], ["Ge", 0.8782, 0.6208, 0.0387], ["Si", 0.1298, 0.3932, 0.0468], ["Si", 0.1388, 0.8802, 0.0397], ["Si", 0.6443, 0.3787, 0.0435], ["Si", 0.6405, 0.8831, 0.0349], ["Si", 0.2785, 0.9727, 0.9896], ["Si", 0.239, 0.5222, 0.001], ["Si", 0.7454, 0.0361, 0.9906], ["Si", 0.7708, 0.4804, 0.9936], ["Ge", 0.9958, 0.2856, 0.0016], ["Ge", 0.0363, 0.7271, 0.9976], ["Ge", 0.5433, 0.2498, 0.9929], ["Ge", 0.4911, 0.7503, 0.9996], ["O", 0.3145, 0.4474, 0.9663], ["Mg", 0.7, 0.5527, 0.7311], ["O", 0.2167, 0.0948, 0.5598], ["Sc", 0.2796, 0.4868, 0.8409], ["O", 0.598, 0.5682, 0.8765], ["Sc", 0.6248, 0.8301, 0.7707], ["O", 0.9894, 0.412, 0.6042], ["O", 0.1487, 0.6176, 0.9762], ["O", 0.353, 0.9001, 0.4703], ["O", 0.0401, 0.5076, 0.5], ["O", 0.7959, 0.171, 0.7979], ["Sc", 0.9092, 0.785, 0.6081], ["O", 0.9383, 0.1141, 0.6161], ["Mg", 0.2728, 0.0347, 0.6695], ["O", 0.0482, 0.0001, 0.4964], ["Mg", 0.0062, 0.1127, 0.6723], ["O", 0.9707, 0.2168, 0.5469], ["Sc", 0.4874, 0.8431, 0.5829], ["O", 0.0593, 0.8594, 0.7883], ["Mg", 0.4627, 0.5823, 0.6515], ["O", 0.1713, 0.1696, 0.6551], ["Sc", 0.9063, 0.0869, 0.7576], ["Sc", 0.5023, 0.2677, 0.8848], ["Mg", 0.1612, 0.4713, 0.6041], ["Sc", 0.0895, 0.307, 0.7457], ["O", 0.6382, 0.126, 0.9773], ["O", 0.115, 0.6011, 0.8316], ["Sc", 0.7148, 0.5025, 0.6396], ["Mg", 0.6269, 0.7871, 0.656], ["Sc", 0.522, 0.5174, 0.9287], ["Sc", 0.8816, 0.8396, 0.8123], ["O", 0.7849, 0.5286, 0.8272], ["O", 0.8215, 0.9335, 0.5638], ["O", 0.4494, 0.7569, 0.6374], ["O", 0.3865, 0.0018, 0.7129], ["O", 0.5719, 0.4642, 0.5024], ["O", 0.3883, 0.6223, 0.7069], ["Sc", 0.3829, 0.2923, 0.7775], ["O", 0.4422, 0.914, 0.886], ["O", 0.0384, 0.7395, 0.6546], ["O", 0.1463, 0.4081, 0.8835], ["Mg", 0.6039, 0.5468, 0.556], ["Sc", 0.3155, 0.2363, 0.5395], ["O", 0.5632, 0.9709, 0.804], ["O", 0.8975, 0.697, 0.5457], ["O", 0.8724, 0.3814, 0.9765], ["Sc", 0.0373, 0.572, 0.774], ["O", 0.0741, 0.474, 0.715], ["O", 0.7272, 0.8093, 0.9086], ["O", 0.1891, 0.6606, 0.7527], ["Mg", 0.8293, 0.1299, 0.8633], ["O", 0.3649, 0.191, 0.9171], ["O", 0.6092, 0.8821, 0.7084], ["O", 0.4634, 0.6852, 0.947], ["Sc", 0.2512, 0.5113, 0.7096], ["O", 0.3754, 0.861, 0.9862], ["O", 0.7895, 0.8611, 0.6446], ["O", 0.0763, 0.2821, 0.9526], ["Mg", 0.7855, 0.3135, 0.7063], ["O", 0.998, 0.7746, 0.9458], ["Sc", 0.2139, 0.7569, 0.8189], ["Sc", 0.7287, 0.8062, 0.5279], ["O", 0.979, 0.972, 0.7071], ["O", 0.2, 0.3383, 0.5674], ["O", 0.8515, 0.6171, 0.6234], ["Sc", 0.0973, 0.0122, 0.826], ["O", 0.6852, 0.2083, 0.4795], ["O", 0.7519, 0.4277, 0.5638], ["Sc", 0.0528, 0.6487, 0.894], ["O", 0.626, 0.3187, 0.8386], ["O", 0.5477, 0.4755, 0.6107], ["Sc", 0.618, 0.9094, 0.8689], ["Mg", 0.9577, 0.3811, 0.9168], ["Sc", 0.2481, 0.3228, 0.9265], ["O", 0.711, 0.3932, 0.7595], ["Sc", 0.0684, 0.6776, 0.5295], ["O", 0.1506, 0.6323, 0.5814], ["O", 0.9165, 0.5442, 0.9069], ["O", 0.4216, 0.167, 0.8311], ["O", 0.2201, 0.3454, 0.8029], ["Mg", 0.0712, 0.3333, 0.52], ["O", 0.3961, 0.4154, 0.8842], ["O", 0.2481, 0.9759, 0.9389], ["O", 0.3117, 0.8533, 0.5716], ["O", 0.9457, 0.6839, 0.7341], ["O", 0.2746, 0.3283, 0.7242], ["O", 0.6293, 0.6177, 0.6767], ["O", 0.5747, 0.9594, 0.6167], ["Sc", 0.7347, 0.0301, 0.6162], ["Sc", 0.6066, 0.4945, 0.8188], ["O", 0.9434, 0.2256, 0.7155], ["O", 0.3507, 0.649, 0.8279], ["O", 0.9137, 0.2822, 0.8666], ["Sc", 0.6162, 0.149, 0.8088], ["O", 0.512, 0.1689, 0.7532], ["O", 0.9906, 0.3915, 0.7896], ["O", 0.9245, 0.9816, 0.8537], ["Sc", 0.0716, 0.8172, 0.7179], ["O", 0.3854, 0.3636, 0.4634], ["Mg", 0.1078, 0.2069, 0.5965], ["O", 0.8314, 0.0085, 0.951], ["O", 0.2242, 0.8662, 0.6741], ["O", 0.0604, 0.1455, 0.7856], ["Sc", 0.1918, 0.785, 0.6164], ["O", 0.8022, 0.93, 0.7633], ["O", 0.454, 0.1981, 0.6562], ["O", 0.2811, 0.4641, 0.6494], ["O", 0.6893, 0.5409, 0.9576], ["O", 0.4249, 0.8171, 0.7635], ["O", 0.7263, 0.3225, 0.6461], ["O", 0.8223, 0.4848, 0.6936], ["O", 0.9277, 0.7435, 0.8647], ["O", 0.662, 0.0834, 0.8694], ["Mg", 0.891, 0.5309, 0.5705], ["Sc", 0.2071, 0.936, 0.5319], ["Sc", 0.4236, 0.6396, 0.7694], ["Sc", 0.9559, 0.5815, 0.6784], ["O", 0.8674, 0.8646, 0.4627], ["Sc", 0.8852, 0.8771, 0.9123], ["Sc", 0.3209, 0.0605, 0.8787], ["O", 0.2667, 0.9541, 0.8201], ["O", 0.6011, 0.6391, 0.7722], ["O", 0.1585, 0.1369, 0.8665], ["O", 0.072, 0.873, 0.5742], ["Sc", 0.4027, 0.9919, 0.7787], ["O", 0.7243, 0.0897, 0.6808], ["O", 0.201, 0.767, 0.8843], ["Sc", 0.819, 0.3596, 0.8107], ["Mg", 0.561, 0.2873, 0.6174], ["Sc", 0.8512, 0.2829, 0.5974], ["Sc", 0.961, 0.0384, 0.5542], ["Sc", 0.7739, 0.6334, 0.8817], ["O", 0.7092, 0.1822, 0.578], ["O", 0.4822, 0.2611, 0.5571], ["Sc", 0.5443, 0.0842, 0.695], ["O", 0.1969, 0.244, 0.487], ["O", 0.4315, 0.4564, 0.7897], ["O", 0.5738, 0.9196, 0.5098], ["Sc", 0.0838, 0.2844, 0.8409], ["O", 0.697, 0.6973, 0.4787], ["O", 0.6187, 0.7209, 0.5666], ["O", 0.7121, 0.7969, 0.8269], ["Mg", 0.3072, 0.289, 0.6645], ["Sc", 0.6411, 0.2919, 0.532], ["O", 0.8897, 0.3588, 0.4623], ["Mg", 0.7875, 0.9312, 0.7012], ["O", 0.5513, 0.3323, 0.944], ["Sc", 0.3406, 0.8103, 0.9195], ["Mg", 0.3949, 0.8174, 0.6983], ["O", 0.1733, 0.7687, 0.4911]]}, "structure_after_r2scan": {"lattice_angstrom": [[11.229, 0.0, 0.0], [0.0, 11.229, 0.0], [0.0, 0.0, 31.403]], "sites_fractional": [["Ge", 0.9779, 0.97, 0.452], ["Ge", 0.2629, 0.2705, 0.4383], ["Ge", 0.9914, 0.4712, 0.4447], ["Ge", 0.259, 0.7807, 0.4511], ["Ge", 0.4946, 0.9693, 0.4485], ["Ge", 0.7738, 0.2714, 0.4396], ["Ge", 0.4929, 0.4596, 0.4549], ["Ge", 0.7596, 0.7627, 0.4401], ["Ge", 0.3818, 0.1179, 0.4046], ["Ge", 0.3744, 0.6174, 0.4128], ["Ge", 0.8782, 0.1151, 0.4036], ["Ge", 0.877, 0.6181, 0.4028], ["Si", 0.1295, 0.3813, 0.3958], ["Si", 0.1248, 0.879, 0.4033], ["Si", 0.6303, 0.3825, 0.4002], ["Si", 0.6249, 0.874, 0.3973], ["Si", 0.2498, 0.0008, 0.3589], ["Si", 0.2549, 0.508, 0.3581], ["Si", 0.7491, 0.0005, 0.357], ["Si", 0.7493, 0.5027, 0.3567], ["Ge", 0.0009, 0.2464, 0.3576], ["Ge", 0.0035, 0.7501, 0.3588], ["Ge", 0.5038, 0.2501, 0.3586], ["Ge", 0.495, 0.7429, 0.3595], ["Ge", 0.1264, 0.1236, 0.3129], ["Ge", 0.3736, 0.3764, 0.3129], ["Ge", 0.1264, 0.6236, 0.3129], ["Ge", 0.3736, 0.8764, 0.3129], ["Ge", 0.6264, 0.1236, 0.3129], ["Ge", 0.8736, 0.3764, 0.3129], ["Ge", 0.6264, 0.6236, 0.3129], ["Ge", 0.8736, 0.8764, 0.3129], ["Ge", 0.0014, 0.9986, 0.2672], ["Ge", 0.2486, 0.2514, 0.2672], ["Ge", 0.0014, 0.4986, 0.2672], ["Ge", 0.2486, 0.7514, 0.2672], ["Ge", 0.5014, 0.9986, 0.2672], ["Ge", 0.7486, 0.2514, 0.2672], ["Ge", 0.5014, 0.4986, 0.2672], ["Ge", 0.7486, 0.7514, 0.2672], ["Ge", 0.3736, 0.1236, 0.2225], ["Ge", 0.3736, 0.6236, 0.2225], ["Ge", 0.8736, 0.1236, 0.2225], ["Ge", 0.8736, 0.6236, 0.2225], ["Si", 0.1264, 0.3764, 0.2225], ["Si", 0.1264, 0.8764, 0.2225], ["Si", 0.6264, 0.3764, 0.2225], ["Si", 0.6264, 0.8764, 0.2225], ["Si", 0.2486, 0.9986, 0.1788], ["Si", 0.2486, 0.4986, 0.1788], ["Si", 0.7486, 0.9986, 0.1788], ["Si", 0.7486, 0.4986, 0.1788], ["Ge", 0.0014, 0.2514, 0.1788], ["Ge", 0.0014, 0.7514, 0.1788], ["Ge", 0.5014, 0.2514, 0.1788], ["Ge", 0.5014, 0.7514, 0.1788], ["Ge", 0.1264, 0.1236, 0.1341], ["Ge", 0.3736, 0.3764, 0.1341], ["Ge", 0.1264, 0.6236, 0.1341], ["Ge", 0.3736, 0.8764, 0.1341], ["Ge", 0.6264, 0.1236, 0.1341], ["Ge", 0.8736, 0.3764, 0.1341], ["Ge", 0.6264, 0.6236, 0.1341], ["Ge", 0.8736, 0.8764, 0.1341], ["Ge", 0.0006, 0.9993, 0.0868], ["Ge", 0.2493, 0.2502, 0.086], ["Ge", 0.9937, 0.5063, 0.0904], ["Ge", 0.2469, 0.7542, 0.0897], ["Ge", 0.4991, 0.0, 0.0835], ["Ge", 0.7531, 0.2467, 0.0902], ["Ge", 0.5033, 0.4946, 0.0897], ["Ge", 0.7486, 0.7527, 0.0852], ["Ge", 0.3685, 0.1266, 0.0343], ["Ge", 0.3698, 0.6181, 0.0488], ["Ge", 0.8722, 0.1244, 0.0418], ["Ge", 0.8678, 0.6171, 0.0402], ["Si", 0.122, 0.3892, 0.0485], ["Si", 0.1277, 0.877, 0.0423], ["Si", 0.6328, 0.3719, 0.0476], ["Si", 0.6332, 0.8793, 0.0368], ["Si", 0.2659, 0.9674, 0.9941], ["Si", 0.2292, 0.5208, 0.0042], ["Si", 0.7349, 0.0308, 0.9937], ["Si", 0.7526, 0.474, 0.9989], ["Ge", 0.9816, 0.2853, 0.0048], ["Ge", 0.0229, 0.7263, 0.0007], ["Ge", 0.5309, 0.2433, 0.9978], ["Ge", 0.481, 0.7485, 0.0024], ["O", 0.3005, 0.4493, 0.9675], ["Mg", 0.6617, 0.5076, 0.7337], ["O", 0.2296, 0.0921, 0.5551], ["Sc", 0.245, 0.468, 0.84], ["O", 0.5702, 0.5561, 0.884], ["Sc", 0.5918, 0.7883, 0.7755], ["O", 0.9621, 0.4391, 0.618], ["O", 0.1399, 0.6204, 0.982], ["O", 0.3678, 0.8854, 0.4675], ["O", 0.0582, 0.4964, 0.4961], ["O", 0.7596, 0.1475, 0.802], ["Sc", 0.8659, 0.7822, 0.6051], ["O", 0.8889, 0.0958, 0.6204], ["Mg", 0.2459, 0.981, 0.6593], ["O", 0.0155, 0.0046, 0.5056], ["Mg", 0.9829, 0.0869, 0.6714], ["O", 0.9714, 0.2197, 0.5572], ["Sc", 0.4472, 0.8567, 0.601], ["O", 0.0375, 0.8276, 0.7898], ["Mg", 0.424, 0.556, 0.6532], ["O", 0.1485, 0.1284, 0.6507], ["Sc", 0.8606, 0.0724, 0.7566], ["Sc", 0.4727, 0.2527, 0.888], ["Mg", 0.1433, 0.4564, 0.6063], ["Sc", 0.0513, 0.2806, 0.7487], ["O", 0.6285, 0.1232, 0.9825], ["O", 0.0869, 0.5886, 0.8378], ["Sc", 0.6767, 0.4747, 0.6382], ["Mg", 0.6263, 0.7257, 0.6614], ["Sc", 0.4919, 0.5055, 0.9353], ["Sc", 0.857, 0.8192, 0.8144], ["O", 0.7413, 0.5044, 0.8297], ["O", 0.7766, 0.915, 0.5664], ["O", 0.4474, 0.7375, 0.6447], ["O", 0.3675, 0.9657, 0.7047], ["O", 0.5552, 0.4709, 0.5059], ["O", 0.3453, 0.6005, 0.7066], ["Sc", 0.3432, 0.2624, 0.7818], ["O", 0.4124, 0.9005, 0.8902], ["O", 0.9838, 0.7125, 0.6539], ["O", 0.1155, 0.3897, 0.8852], ["Mg", 0.5507, 0.5753, 0.5558], ["Sc", 0.3113, 0.2404, 0.5343], ["O", 0.5305, 0.9415, 0.8065], ["O", 0.9184, 0.6738, 0.5522], ["O", 0.8542, 0.3762, 0.9814], ["Sc", 0.0166, 0.544, 0.7781], ["O", 0.0454, 0.4476, 0.717], ["O", 0.7005, 0.799, 0.9119], ["O", 0.1897, 0.5785, 0.7671], ["Mg", 0.7986, 0.1079, 0.8644], ["O", 0.3318, 0.1791, 0.9201], ["O", 0.6087, 0.8107, 0.7148], ["O", 0.4427, 0.6803, 0.952], ["Sc", 0.2233, 0.4716, 0.7135], ["O", 0.3684, 0.8623, 0.9915], ["O", 0.751, 0.8607, 0.6463], ["O", 0.0557, 0.278, 0.9555], ["Mg", 0.7495, 0.275, 0.7026], ["O", 0.9758, 0.7648, 0.9494], ["Sc", 0.1969, 0.7384, 0.8254], ["Sc", 0.6545, 0.8469, 0.5252], ["O", 0.9397, 0.9522, 0.7078], ["O", 0.1873, 0.3308, 0.5659], ["O", 0.7592, 0.6278, 0.6182], ["Sc", 0.0686, 0.9904, 0.8246], ["O", 0.6808, 0.2251, 0.4798], ["O", 0.7462, 0.4066, 0.5679], ["Sc", 0.0243, 0.6354, 0.8971], ["O", 0.5927, 0.3005, 0.8407], ["O", 0.5134, 0.4735, 0.6057], ["Sc", 0.5866, 0.8885, 0.8709], ["Mg", 0.9299, 0.3681, 0.9181], ["Sc", 0.2278, 0.3199, 0.928], ["O", 0.6873, 0.3486, 0.7569], ["Sc", 0.0765, 0.6503, 0.5312], ["O", 0.16, 0.6209, 0.5851], ["O", 0.8859, 0.5322, 0.9104], ["O", 0.3951, 0.1529, 0.8375], ["O", 0.1855, 0.3164, 0.807], ["Mg", 0.0572, 0.3191, 0.5165], ["O", 0.3673, 0.4013, 0.8863], ["O", 0.2252, 0.9634, 0.9448], ["O", 0.2687, 0.8851, 0.6006], ["O", 0.9298, 0.6523, 0.7372], ["O", 0.2326, 0.2882, 0.7281], ["O", 0.5833, 0.5592, 0.6815], ["O", 0.534, 0.9934, 0.6279], ["Sc", 0.7086, 0.0278, 0.625], ["Sc", 0.5603, 0.4789, 0.8273], ["O", 0.9175, 0.2046, 0.7135], ["O", 0.3329, 0.6278, 0.8332], ["O", 0.88, 0.2621, 0.8704], ["Sc", 0.5792, 0.1237, 0.8113], ["O", 0.4613, 0.1308, 0.7572], ["O", 0.9572, 0.371, 0.7937], ["O", 0.8982, 0.9611, 0.8555], ["Sc", 0.0247, 0.8017, 0.7192], ["O", 0.3781, 0.35, 0.4684], ["Mg", 0.1171, 0.181, 0.5912], ["O", 0.8148, 0.0005, 0.9532], ["O", 0.1807, 0.825, 0.6839], ["O", 0.0178, 0.1237, 0.7871], ["Sc", 0.1375, 0.7643, 0.6241], ["O", 0.7795, 0.9113, 0.7681], ["O", 0.4273, 0.2085, 0.6621], ["O", 0.2562, 0.428, 0.6523], ["O", 0.6575, 0.5303, 0.9668], ["O", 0.3929, 0.787, 0.7644], ["O", 0.6848, 0.2866, 0.641], ["O", 0.7902, 0.4548, 0.6901], ["O", 0.9005, 0.7293, 0.8686], ["O", 0.6304, 0.0607, 0.8719], ["Mg", 0.8592, 0.5329, 0.5775], ["Sc", 0.165, 0.9333, 0.5452], ["Sc", 0.3831, 0.6069, 0.7703], ["Sc", 0.9325, 0.5422, 0.6784], ["O", 0.8599, 0.8682, 0.4647], ["Sc", 0.8604, 0.8642, 0.9141], ["Sc", 0.2922, 0.0472, 0.8794], ["O", 0.2425, 0.9373, 0.8196], ["O", 0.564, 0.6014, 0.776], ["O", 0.1262, 0.1105, 0.867], ["O", 0.0367, 0.8745, 0.5855], ["Sc", 0.3759, 0.9623, 0.7752], ["O", 0.6947, 0.077, 0.6943], ["O", 0.1774, 0.7553, 0.8888], ["Sc", 0.7786, 0.3369, 0.8117], ["Mg", 0.5083, 0.2909, 0.6175], ["Sc", 0.8393, 0.2769, 0.6009], ["Sc", 0.886, 0.0565, 0.5542], ["Sc", 0.745, 0.6225, 0.8808], ["O", 0.7349, 0.1581, 0.5656], ["O", 0.4752, 0.2494, 0.558], ["Sc", 0.5052, 0.0782, 0.6921], ["O", 0.1818, 0.2338, 0.4841], ["O", 0.3952, 0.4265, 0.7923], ["O", 0.5707, 0.9798, 0.4966], ["Sc", 0.0483, 0.2611, 0.8443], ["O", 0.6804, 0.7153, 0.4846], ["O", 0.54, 0.7531, 0.5596], ["O", 0.6883, 0.765, 0.8307], ["Mg", 0.2663, 0.2539, 0.6685], ["Sc", 0.6358, 0.2902, 0.5347], ["O", 0.9002, 0.3506, 0.4649], ["Mg", 0.751, 0.9063, 0.7062], ["O", 0.5231, 0.32, 0.9484], ["Sc", 0.3141, 0.8006, 0.9253], ["Mg", 0.367, 0.7825, 0.7003], ["O", 0.1788, 0.7789, 0.5016]]}, "definitions": "The barrier for holes is the channel's valence edge less the insulator's, and that for electrons is the insulator's conduction edge less the channel's. By our own rule, the glass's valence edge passes over one filled level for every 20 anions, which in oxides usually puts it 0.2 to 0.7 eV under the highest, and with nitrogen can put it further. Its conduction edge passes over up to as many empty levels that are spread over fewer than ten atoms.", "run_times": ["r²SCAN and HSE06 on the channel's crystal in our DFT code (8 atoms): 227 s on 16 vCPUs (AMD EPYC).", "melt, quench and vibrations of the glass with PET-MAD, 6 runs (113 atoms): 2,331 to 2,720 s each on 4 vCPUs (AMD EPYC).", "r²SCAN relaxation of the glass in our DFT code, 6 runs (113 atoms): 90 to 636 s each on 16 vCPUs (AMD EPYC).", "levels of the glass in our DFT code, once with HSE06 and twice with dielectric-dependent PBE0, 6 runs (113 atoms): 336 to 521 s each on 16 vCPUs (AMD EPYC).", "melt and quench of the insulator on the channel with PET-MAD, 10 runs (238 atoms): 655 to 1,676 s each on 16 vCPUs (AMD EPYC, Intel Xeon).", "r²SCAN relaxation of the stack in our DFT code, 10 runs (238 atoms): 207 to 907 s each on 16 vCPUs (AMD EPYC, Intel Xeon)."]}